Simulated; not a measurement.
{"formula": "HgVF6", "space_group": "R-3", "property": "band gap", "method": {"name": "HSE06, without phonons or spin–orbit coupling, but for the values that name the coupling", "program": "dft", "known_error": "In our tests on 44 magnetic insulators of 3d metals, HSE06 missed the measured gap, mostly an edge of absorption, by 0.7 eV on average, and was usually too wide."}, "notes": ["Whether the gap is direct is judged in the zone of the magnetic cell, which is twice as large as the crystal's primitive cell and folds its bands.", "Excitations within a partly filled d shell can absorb light far below this gap.", "That is with the moments along c, and is only an estimate, since a magnet's band edges may be other states in the two methods.", "The remaining notes are on the crystal's structure and ground state.", "r²SCAN can choose the wrong magnetic order, or give one to a crystal that really has none."], "caution": "The crystal's structure or ground state is in some doubt; see the notes after the results.", "structure": {"cell": {"a": 5.153, "c": 14.596}, "sites": [["Hg", "3a", 0, 0, 0], ["V", "3b", 0, 0, 0.5], ["F", "18f", -0.0098, 0.2862, 0.5739]], "relaxed_in": "r²SCAN", "starting_structure": "a calculated one, made by putting other elements into a structure from the Materials Project or the Crystallography Open Database and relaxing it with the learned potential PET-OMat"}, "values": {"band_gap_eV": 3.19, "gap_type": "indirect", "least_direct_gap_eV": 3.23, "band_gap_with_spin_orbit_eV": 3.19, "sizes_of_the_largest_moments_within_atomic_spheres_μB": {"V": 0.77}}, "ground_state": {"method": "r²SCAN", "program": "dft", "energy_above_hull_meV_per_atom": 2, "band_gap_eV": 0.82, "band_gap_with_spin_orbit_eV": 0.83, "magnetic_order": "antiferromagnetic", "kind_of_order_is_decided_in_this_method": false}, "notes_on_the_results": {"notes": ["Spin–orbit coupling doesn't change the gap in r²SCAN on this structure, and so is taken not to change HSE06's.", "The remaining notes are on the crystal's structure and ground state.", "The magnetic order is undecided, since the lowest states are too close to rank with confidence.", "A distortion to a lower symmetry strains the crystal by up to 3.0% and shifts atoms by up to 0.08 Å, which is averaged out in the structure that is given."]}, "run_times": {"this_property": ["HSE06 single point with band energies (16 atoms, 32 k-points, bands at 1 k-point, spin-polarised): 20 s on 16 vCPUs (AMD EPYC)."]}}